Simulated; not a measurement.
{"formula": "YAgTe2", "space_group": "P3m1", "property": "surface energy and band edges", "of": {"face": "(1 0 -1 0)", "terminations": ["AgTe, with Y at 1.29 Å beneath it as cut", "Te, with Y at 1.29 Å beneath it as cut"]}, "method": {"name": "r²SCAN+rVV10 on a slab", "program": "dft"}, "notes": ["The slab's two sides differ, so its energy and stress are their means, and any pair of numbers is in the order of the terminations.", "The slab is bare and stoichiometric. A learned potential (PET-OMat) chose its cut.", "The values leave out spin–orbit coupling.", "The remaining notes are on the crystal's structure and ground state.", "r²SCAN+rVV10 puts Cu's and Ag's filled d levels too high, so such a compound's gap is typically 0.6 to 1.1 eV too narrow, and can close.", "With spin–orbit coupling a gap in r²SCAN+rVV10 is usually too narrow, so it needn't be nearer the real one than the gap without."], "caution": "Some of these results are doubtful; see the notes after them.", "structure": {"cell": {"a": 4.459, "c": 7.276}, "sites": [["Ag", "1a", 0, 0, 0], ["Y", "1b", "1/3", "2/3", 0.4011], ["Te", "1a", 0, 0, 0.6241], ["Te", "1c", "2/3", "1/3", 0.1536]], "relaxed_in": "r²SCAN+rVV10", "starting_structure": "a calculated one from the Alexandria database", "slab": {"atoms": 24, "thickness_A": 23.2, "surface_cell": {"a": 4.46, "b": 7.28, "gamma": 90.0}}}, "values": {"mean_surface_energy_J_per_m2": null, "ionisation_energy_eV": null, "electron_affinity_eV": null}, "ground_state": {"method": "r²SCAN+rVV10", "program": "dft", "energy_above_hull_meV_per_atom": 31, "magnetic_order": "none"}, "notes_on_the_results": {"notes": ["As cut, the slab has an electric field inside, from a polar cut or from charge that passes between its sides, and it wasn't relaxed. Another termination of this face needn't have one. Such a field tilts a slab's levels, and makes its energy depend on its thickness. So its figures are unreliable, and none is given as a value.", "The cut breaks 6.2 Ag–Te (2.81 Å) and 6.2 Y–Te (3.04 to 3.14 Å) bonds per nm², for the two new faces together.", "The remaining notes are on the crystal's structure and ground state.", "Another structure of this formula, one from the Materials Project in space group P-42_1m, lies 29 meV per atom below the crystal."], "on_the_method": {"known_error": "None applies, since it gives no value."}}, "run_times": {"this_property": ["The learned potential PET-OMat, first guess at the structure, which DFT may not use (4 atoms): 8 s on 4 vCPUs (AMD EPYC).", "The learned potential PET-OMat, screening and relaxations of candidate slabs, 5 runs (at most 128 atoms): from 33 s (1 face) to 3.0 min (12 faces) on 16 vCPUs, summing to 6.3 min.", "r²SCAN+rVV10 single point, 11 runs: from 14 s (32 atoms, 10 k-points, cell with vacuum) to 2.5 min (24 atoms, 104 k-points, cell with vacuum) on 16 vCPUs, summing to 7.6 min.", "r²SCAN+rVV10 single point, 8 runs: from 7 s (4 atoms, 100 k-points) to 67 s (4 atoms, 1,768 k-points) on 4 vCPUs, summing to 3.3 min.", "r²SCAN+rVV10 relaxation in a fixed cell, 2 runs (8 k-points, cell with vacuum, 6 steps): 34 s (24 atoms) and 35 s (32 atoms) on 16 vCPUs.", "r²SCAN+rVV10 single point with band energies (32 atoms, 10 k-points, bands at 21 k-points, cell with vacuum): 46 s on 16 vCPUs (AMD EPYC).", "r²SCAN+rVV10 single point with band energies, 2 runs (4 atoms, bands at 1 k-point): 4 s (75 k-points) and 5 s (144 k-points) on 4 vCPUs (AMD EPYC).", "HSE06 single point with band energies (4 atoms, 144 k-points, bands at 1 k-point): 22 s on 16 vCPUs (AMD EPYC).", "HSE06 single point (24 atoms, 6 k-points, cell with vacuum): 48 s on 16 vCPUs (AMD EPYC).", "Together these used 4.8 vCPU-hours.", "These runs were for 5 cuts of its faces together."]}}